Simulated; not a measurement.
{"formula": "La6Si2AsTe3", "space_group": "C2/m", "property": "relaxed structure and formation energy", "method": {"name": "r²SCAN+rVV10", "program": "dft"}, "notes": ["A learned potential took the relaxation's first steps, and DFT finished it. No distortion of lower symmetry was looked for, except any that an order of spins or orbitals brings, so the crystal may be unstable against one.", "The values with spin–orbit coupling rest on a further run, with no atom moved. All the others leave it out.", "The hull is built from a list of measured and predicted phases of these elements, in the same method. Most of those were relaxed by a learned potential and then loosely by DFT, which in a few left the potential's cell as it was.", "The states at the Fermi level are averaged over about 0.1 eV.", "A label such as La1 counts that element's sites, in the structure's order.", "Our list of phases has no other structure of this formula, so none was compared."], "values": {"formation_energy_eV_per_atom": -1.561, "energy_above_hull_meV_per_atom": 4, "cohesive_energy_eV_per_atom": 5.36, "band_gap_eV": 0.0, "states_at_fermi_level_per_eV_per_atom": 0.24, "unenhanced_sommerfeld_coefficient_mJ_per_K2_per_mol_of_atoms": 0.56, "density_g_per_cm3": 5.81, "volume_Å3_per_atom": 32.08, "magnetic_order": "none", "formation_energy_with_spin_orbit_eV_per_atom": -1.559, "band_gap_with_spin_orbit_eV": 0.0, "states_at_fermi_level_with_spin_orbit_per_eV_per_atom": 0.24, "dimensions_of_bonding": 3, "is_polar": false, "nearest_neighbours_Å": {"La–Si": 3.02, "La–As": 3.08, "La–Te": 3.29}, "neighbours": {"La1": "2 Si at 3.05 Å, 1 As at 3.09 Å and 3 Te at 3.29 Å", "La2": "3 Si (2 at 3.08 and 1 at 3.09 Å) and 3 Te at 3.30 Å", "La3": "1 Si at 3.02 Å, 2 As at 3.08 Å and 3 Te (2 at 3.29 and 1 at 3.30 Å)", "Si": "6 La at 3.02 to 3.09 Å [octahedron, angles 86 to 94°]", "As": "6 La (4 at 3.08 and 2 at 3.09 Å) [AsLa₆ octahedron, angles 86 to 94°]", "Te1 and Te2": "6 La at 3.29 to 3.30 Å [TeLa₆ octahedron, angles 85 to 95°]"}, "lowest_mixture_of_other_formulas": [{"formula": "La4SiAsTe2", "space_group": "P2/m", "share_of_atoms": 0.667, "formation_energy_eV_per_atom": -1.653, "structure_is_from": "Alexandria"}, {"formula": "La3SiTe2", "space_group": "Fddd", "share_of_atoms": 0.25, "formation_energy_eV_per_atom": -1.576, "structure_is_from": "Alexandria"}, {"formula": "LaSi", "space_group": "Cmcm", "share_of_atoms": 0.083, "formation_energy_eV_per_atom": -0.824, "structure_is_from": "the Materials Project"}], "energy_above_that_mixture_meV_per_atom": 4}, "structure": {"cell": {"a": 19.69, "b": 4.458, "c": 9.059, "beta": 104.5}, "sites": [["La", "4i", 0.1622, 0, 0.0996], ["La", "4i", 0.1725, 0, 0.5689], ["La", "4i", 0.4928, 0, 0.7622], ["Si", "4i", 0.3343, 0, 0.6686], ["As", "2a", 0, 0, 0], ["Te", "2c", 0, 0, 0.5], ["Te", "4i", 0.3345, 0, 0.1664]], "relaxed_in": "r²SCAN+rVV10", "before_relaxation": {"source": "a guess, made by putting other elements into a known structure and scaling its cell", "space_group": "C2/m", "cell": {"a": 19.691, "b": 4.47, "c": 9.057, "beta": 104.32}, "sites": [["La", "4i", 0.1618, 0, 0.0977], ["La", "4i", 0.172, 0, 0.5692], ["La", "4i", 0.4937, 0, 0.7627], ["Si", "4i", 0.3342, 0, 0.6689], ["As", "2a", 0, 0, 0], ["Te", "2c", 0, 0, 0.5], ["Te", "4i", 0.3342, 0, 0.1667]]}}, "notes_on_the_results": {"notes": ["Through its 1 As and 3 Te, La1 shares edges with 5 La, and corners with 10 La (La–As/Te–La 85 to 180°). Through its 3 Te, La2 shares edges with 3 La, and corners with 9 La (La–Te–La 85 to 180°). Through its 2 As and 3 Te, La3 shares edges with 8 La, and corners with 9 La (La–As/Te–La 85 to 180°). That count leaves out Si.", "The formation energy is relative to double hcp La, diamond Si, grey As and trigonal Te.", "No lower state came from starting with parallel spins."], "on_the_method": {"known_error": "On compounds with a large volume per atom in our tests, it missed measured formation enthalpies by 0.06 eV per atom and volumes by 1.7% on average. Its competing phases and elements may have used any of our builds. Put on one zero, their energies agreed within 0.13 meV per atom in nine of ten, but about one magnetic run in fifty ended in another state."}}, "run_times": {"relaxation_and_ground_state": ["The learned potential PET-MAD, first guess at the structure, which DFT may not use (12 atoms): 13 s on 4 vCPUs (AMD EPYC).", "r²SCAN+rVV10 single point (12 atoms, 24 k-points, spin-polarised): 18 s on 4 vCPUs (AMD EPYC).", "r²SCAN+rVV10 single point, 4 runs (12 atoms): from 10 s (96 k-points, light settings) to 16 s (270 k-points) on 16 vCPUs (AMD EPYC), summing to 53 s.", "r²SCAN+rVV10 relaxation (12 atoms, 108 k-points, 4 steps): 17 s on 16 vCPUs (AMD EPYC).", "r²SCAN+rVV10 single point with band energies (12 atoms, 135 k-points, bands at 196 k-points): 28 s on 16 vCPUs (AMD EPYC).", "r²SCAN+rVV10 single point with density of states (12 atoms, 80 k-points, 640-point k-mesh for the density of states): 23 s on 16 vCPUs (AMD EPYC).", "r²SCAN+rVV10+SOC single point with density of states (12 atoms, 80 k-points, 640-point k-mesh for the density of states): 1.9 min on 16 vCPUs (AMD EPYC).", "Together these used 65 vCPU-minutes."]}}